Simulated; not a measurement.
{"formula": "C36H34N2NiO6", "space_group": "P-1", "property": "band gap and magnetic moments under pressure", "method": {"name": "r²SCAN+rVV10, from cells of slightly less and more volume with the shape and atoms relaxed, at 0 K", "program": "dft", "known_error": "In our tests of r²SCAN on nine mostly stiff crystals without moments, the gap's dE/d ln V was on average 1.0 eV from the measured one and its dE/dP 7 meV per GPa, though a soft crystal's error per GPa can be many times that, and those tests say nothing of a magnet's slopes."}, "notes": ["Its molecules, chains or layers are only weakly bound to one another, so the modulus, and any slope per GPa, is rough.", "The remaining notes are on the crystal's structure and ground state.", "Without a U, the gap in r²SCAN+rVV10 of a compound with moments on an open d shell can be several times too narrow.", "r²SCAN+rVV10 can choose the wrong magnetic order, or give one to a crystal that really has none."], "caution": "Some of these results are doubtful; see the notes after them.", "values": {"gap_slope_with_pressure_meV_per_GPa": -27.6, "gap_slope_with_log_volume_eV": 0.36, "least_direct_gap_slope_with_log_volume_eV": 0.89, "log_moment_slope_with_log_volume": null, "hydrostatic_bulk_modulus_GPa": 13.0}, "structure": {"cell": {"a": 6.087, "b": 7.267, "c": 17.142, "alpha": 98.08, "beta": 96.13, "gamma": 95.54}, "sites": [["N", "2i", 0.3899, 0.3959, 0.9136], ["H", "2i", 0.0294, 0.9046, 0.2555], ["H", "2i", 0.023, 0.7043, 0.5196], ["H", "2i", 0.0323, 0.3516, 0.2348], ["H", "2i", 0.1448, 0.5638, 0.9467], ["H", "2i", 0.2006, 0.5584, 0.8469], ["H", "2i", 0.1867, 0.7262, 0.679], ["H", "2i", 0.2293, 0.5428, 0.3583], ["H", "2i", 0.2788, 0.317, 0.7201], ["H", "2i", 0.2819, 0.4866, 0.0854], ["H", "2i", 0.3359, 0.0281, 0.3629], ["H", "2i", 0.3269, 0.9274, 0.4959], ["H", "2i", 0.3253, 0.7349, 0.1047], ["H", "2i", 0.3245, 0.3332, 0.4634], ["H", "2i", 0.393, 0.6863, 0.9244], ["H", "2i", 0.395, 0.1307, 0.9402], ["H", "2i", 0.3819, 0.9116, 0.8037], ["H", "2i", 0.4124, 0.6003, 0.1794], ["Ni", "1a", 0, 0, 0], ["C", "2i", 0.028, 0.8612, 0.3136], ["C", "2i", 0.0213, 0.7497, 0.462], ["C", "2i", 0.1453, 0.2644, 0.6728], ["C", "2i", 0.1532, 0.3219, 0.5981], ["C", "2i", 0.1931, 0.1159, 0.1302], ["C", "2i", 0.1995, 0.9316, 0.374], ["C", "2i", 0.1946, 0.8748, 0.4482], ["C", "2i", 0.2022, 0.3338, 0.2551], ["C", "2i", 0.2749, 0.5604, 0.9079], ["C", "2i", 0.2955, 0.2487, 0.9402], ["C", "2i", 0.3112, 0.2083, 0.2081], ["C", "2i", 0.3124, 0.4405, 0.3238], ["C", "2i", 0.3425, 0.4487, 0.5835], ["C", "2i", 0.3581, 0.7087, 0.698], ["C", "2i", 0.395, 0.6073, 0.1158], ["C", "2i", 0.4111, 0.44, 0.5102], ["C", "2i", 0.4644, 0.5767, 0.6526], ["C", "2i", 0.4685, 0.8151, 0.7673], ["O", "2i", 0.0117, 0.8683, 0.8861], ["O", "2i", 0.1082, 0.2434, 0.9643], ["O", "2i", 0.2968, 0.0293, 0.0788]], "relaxed_in": "r²SCAN+rVV10", "starting_structure": "a measured one from the Crystallography Open Database"}, "ground_state": {"method": "r²SCAN+rVV10", "program": "dft", "energy_above_hull_meV_per_atom": 165, "band_gap_eV": 2.07, "magnetic_order": "ferromagnetic", "kind_of_order_is_decided_in_this_method": false}, "notes_on_the_results": {"notes": ["With 2% less and more volume (steps of 0.02 in ln V), and the shape and atoms relaxed, in the same magnetic order, the pressure changes by +0.28 and −0.24 GPa, which is a bulk modulus of 13.0 GPa. Each 1% of volume changes a by 0.40%, b by 0.37% and c by 0.33%, and the angles too.", "The r²SCAN+rVV10 gap changes by −9 meV when squeezed and by +5 meV when stretched, so dE/d ln V is 0.36 eV and dE/dP is −27.6 meV per GPa. The two sides differ, so that slope is rough.", "The least direct gap changes by −17 meV when squeezed and by +18 meV when stretched, so its dE/d ln V is 0.89 eV and its dE/dP is −68.2 meV per GPa.", "The moments are too weak for a slope, at 0.027 μB per atom. From the squeezed cell to the stretched one, the integral of the spin density's size is 0.027, 0.027 and 0.027 μB per atom.", "A slope of under 1 eV in the volume is within the method's error, so even its sign is unsure.", "The remaining notes are on the crystal's structure and ground state.", "The magnetic order is undecided, since the lowest states are too close to rank with confidence."]}, "run_times": {"this_property": ["r²SCAN+rVV10 relaxation in a fixed cell, 11 runs (79 atoms, 60 k-points, spin-polarised): from 66 s (1 step) to 6.9 min (10 steps) on 16 vCPUs, summing to 43 min.", "r²SCAN+rVV10 single point with band energies, 3 runs (79 atoms, 60 k-points, bands at 37 k-points, spin-polarised): 44 to 63 s each on 16 vCPUs (AMD EPYC), summing to 2.8 min.", "Together these used 12 vCPU-hours."]}}